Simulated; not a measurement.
{"formula": "ZrRh", "space_group": "Pnma", "property": "surface energy and work function", "of": {"face": "(0 0 1)", "termination": "Zr, with Rh at 0.15 Å beneath it as cut"}, "method": {"name": "r²SCAN on a slab", "program": "dft", "known_error": "In our r²SCAN tests, work functions were 0.2 eV too low on average and up to 0.7 (37 faces of 16 crystals), and five elements' mean surface energies within 21% of measurement; compounds' are untested."}, "notes": ["The surface stress is rough: in our test on one face of a metal, it went from 0.8 to 1.9 N/m with the mesh and the thickness.", "The cut breaks 21.8 Zr–Rh (2.60 to 2.90 Å), 21.8 Zr–Zr (3.45 to 3.57 Å) and 7.3 Rh–Rh (2.92 Å) bonds per nm², for the two new faces together.", "The slab is bare and stoichiometric. A learned potential (PET-OMat) chose its cut and starting positions, from which r²SCAN relaxed it. A reconstruction may have been missed, and no other thickness was tried."], "values": {"surface_energy_J_per_m2": 1.81, "work_function_eV": 3.87, "tensile_surface_stress_averaged_over_directions_N_per_m": 2.5, "outer_atoms_move_out_from_slab_middle_A": {"Zr": -0.19}}, "structure": {"cell": {"a": 6.147, "b": 4.475, "c": 5.261}, "sites": [["Zr", "4c", 0.1764, 0.25, 0.1409], ["Rh", "4c", 0.0467, 0.25, 0.67]], "relaxed_in": "r²SCAN", "starting_structure": "a calculated one from the Materials Project", "slab": {"atoms": 24, "thickness_A": 15.8, "surface_cell": {"a": 4.47, "b": 6.15, "gamma": 90.0}}}, "ground_state": {"method": "r²SCAN", "program": "dft", "energy_above_hull_meV_per_atom": 0, "magnetic_order": "none"}, "run_times": {"this_property": ["The learned potential PET-OMat, first guess at the structure, which DFT may not use (8 atoms): 13 s on 4 vCPUs (AMD EPYC).", "The learned potential PET-OMat, screening and relaxations of candidate slabs, 3 runs (at most 112 atoms): from 31 s (1 face) to 1.9 min (13 faces) on 16 vCPUs (Intel Xeon), summing to 2.9 min.", "r²SCAN relaxation in a fixed cell, 3 runs (cell with vacuum): from 36 s (24 atoms, 63 k-points, 6 steps) to 53 s (40 atoms, 28 k-points, 5 steps) on 16 vCPUs (AMD EPYC), summing to 2.2 min.", "r²SCAN single point, 6 runs: from 12 s (8 atoms, 1,521 k-points) to 42 s (40 atoms, 55 k-points, cell with vacuum) on 16 vCPUs (AMD EPYC), summing to 2.7 min.", "Together these used 2.1 vCPU-hours.", "These runs were for 3 cuts of its faces together."]}}